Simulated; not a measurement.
{"formula": "Ca2AgSi", "space_group": "R3m", "property": "electric field gradients and quadrupole couplings", "method": {"name": "r²SCAN+rVV10", "program": "dft", "known_error": "In our tests on 74 crystals, none a known magnet or with a U, 83 quadrupole couplings lay typically 10% from the measured ones, but small ones can be far off, and in four salts with nearly degenerate d orbitals Fe's Mössbauer splittings were mostly 1.6 to 3 times too large."}, "notes": ["The gradients are for atoms at rest. Vzz is the tensor's principal value of largest size. A coupling is the size of eQVzz/h, for the isotope's tabulated quadrupole moment Q (Stone, IAEA, INDC(NDS)-0833, 2021). A site's number counts its element's sites in the structure's order.", "The gradients are those of the magnetic state, whose order, uneven filling of the orbitals or slight distortion can give a site a gradient or an asymmetry that the structure's symmetry forbids. Where it makes a site's atoms differ, the largest is given. An NQR line leaves out the hyperfine field of that order, which would split it."], "caution": "Some of these results are doubtful; see the notes after them.", "values": {"sites": {"Ca1": {"Vzz_1e21_V_per_m2": 0.38, "asymmetry": 0.0, "Vzz_axis": "along c", "isotope": "43Ca", "quadrupole_coupling_size_MHz": 0.376, "highest_NQR_line_MHz": 0.081}, "Ca2": {"Vzz_1e21_V_per_m2": 0.3, "asymmetry": 0.0, "Vzz_axis": "along c", "isotope": "43Ca", "quadrupole_coupling_size_MHz": 0.293, "highest_NQR_line_MHz": 0.063}, "Ag": {"Vzz_1e21_V_per_m2": 18.9, "asymmetry": 0.0}, "Si": {"Vzz_1e21_V_per_m2": 1.23, "asymmetry": 0.0}}}, "structure": {"cell": {"a": 4.355, "c": 21.579}, "sites": [["Ca", "3a", 0, 0, 0], ["Ca", "3a", 0, 0, 0.1725], ["Ag", "3a", 0, 0, 0.4188], ["Si", "3a", 0, 0, 0.7551]], "relaxed_in": "r²SCAN+rVV10", "starting_structure": "a guess, made by putting other elements into a known structure and scaling its cell"}, "ground_state": {"method": "r²SCAN+rVV10", "program": "dft", "energy_above_hull_meV_per_atom": 158, "magnetic_order": "ferromagnetic", "kind_of_order_is_decided_in_this_method": false}, "notes_on_the_results": {"notes": ["At Ag and Si, a coarser mesh of k-points may change the gradient by up to a quarter, or by 0.04 × 10²¹ V/m² where it is small.", "The remaining notes are on the crystal's structure and ground state.", "Another structure of this formula, one built by analogy with a form of Ca₂AgSn, in space group Fm-3m, lies 85 meV per atom below the crystal.", "The magnetic order is undecided, since a rougher run with opposed spins, which are slight within the atomic spheres, ended near or below parallel spins and wasn't followed up. DFT often gives a metal weak moments that the real one lacks, so this one's may not be real."]}, "run_times": {"this_property": ["r²SCAN+rVV10 single point with electric field gradients, 2 runs (4 atoms, spin-polarised): 39 s (4,000 k-points) and 2.1 min (8,788 k-points) on 16 vCPUs (AMD EPYC)."]}}